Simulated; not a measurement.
{"material": "Ti₃Sb on 3C-SiC(110)", "family": "contacts to silicon carbide", "design": {"semiconductor": "3C-SiC", "face": "(110)", "contact": "Ti3Sb"}, "name": "Ti₃Sb on 3C-SiC(110)", "semiconductor": "3C-SiC", "semiconductor_face": "(110)", "contact": "Ti3Sb", "contact_structure": "relaxed from COD 1531827", "contact_space_group": "Pm-3n", "spin": "none, so any magnetic order is left out", "terminating_element": null, "segregated_element": null, "method": "Periodic cells of alternating semiconductor and contact, each with two interfaces and its own orientation of the contact, which takes the strain. The learned potential PET-MAD chose each cell's endings and arrangement. Our DFT code then relaxed all but the semiconductor's middle in r²SCAN (PAW, 480 eV). A barrier joins r²SCAN's Fermi level to the bulk's HSE06 band edges through the electrostatic potential in that middle, with spin–orbit coupling in the valence edge. It and the interface energy are means of the cell's two interfaces. The interface energy is against the bulk semiconductor and the strained contact, whose strain energy is the learned potential's, at the chemical potentials given, which are in the middle of any range that is left free, and against the pure element for any added atoms. That with no reservoir has each cell at the potentials that favour it least, of those that the two crystals allow. A relaxation has settled once its forces are under 0.12 eV/Å and the next step promises under 0.03 eV, or once they are under 0.35 eV/Å and two steps have gained under 0.03 eV.", "check_against_measurements": {"summary": "This method failed its comparison with measurements on such contacts. Against 8 published barriers of cleanly laid or reacted contacts on bare 6H-SiC, it was 0.39 eV off (root mean square), and 0.18 eV too high on average. Seven more, on oxygen-covered 3C-SiC, were 0.71 eV too low. Over all 15, the difference between two contacts was 0.51 eV off, which is worse than the 0.41 eV of predicting none, and had the right sign in only 12 of 23 pairs that differ by 0.2 eV or more. Most compounds, and interface energies, are unchecked. The calculated gaps are 0.11 to 0.14 eV under the measured ones in Hara's thesis (Kyoto University). So these values are this method's, and aren't known to be a real contact's.", "properties": {}}, "notes": ["with one cell, the barrier is that of the arrangement found, and another search could give a different one", "every interface is clean and at 0 K; the search lets the outer 3 to 4 Å of each crystal mix, which for a reactive metal can take up most or all of the contact, as that may be only 11 Å thick", "the search is short and can miss the lowest arrangement, and the barriers have no image lowering or band bending", "the k-mesh is shifted to leave out the zone's centre, so states at a band's very edge aren't sampled; a negative barrier means that the Fermi level lies in the band, and its size is rough", "VASP supplied the band edges' small steps from the k-mesh to the true extrema, and the spin–orbit shift"], "caution": "Some of these results are doubtful; see the notes after them.", "electron_barrier_eV": 0.01, "hole_barrier_eV": 2.21, "hse06_band_gap_eV": 2.22, "interface_energy_J_per_m2": 0.86, "interface_energy_with_no_reservoir_J_per_m2": 1.28, "values_are": "means over the cells", "cells_without_a_result": 0, "barrier_standard_error_eV": 0.35, "barrier_standard_error_is": "from the difference between a cell's two interfaces", "chemical_potentials_against_the_elements_eV": {"Si": -0.36, "C": -0.36, "Ti": -0.29, "Sb": -0.87}, "cells": [{"contact_face": "(110)", "contact_strains_percent": [2.5, 2.5], "area_angstrom2": 40.2, "formula": "C39Sb6Si38Ti24", "electron_barrier_eV": 0.01, "hole_barrier_eV": 2.21, "interface_energy_J_per_m2": 0.86, "rough_electron_barriers_at_the_semiconductors_upper_and_lower_faces_from_the_field_in_its_middle_eV": [-0.34, 0.36], "k_mesh": [6, 4, 1], "largest_force_eV_per_angstrom": 0.08, "relaxation_settled": true, "thickest_mixed_layer_angstrom": 0.0, "contact_atoms": 30, "contact_atoms_over_3.6_angstrom_from_the_semiconductors": 18, "structure_from_the_learned_potential": {"lattice_angstrom": [[3.079, 4.354, 0.0], [-6.157, 4.354, 0.0], [-1.549, 4.14, 32.592]], "species": ["Sb", "Sb", "Ti", "Ti", "Ti", "Ti", "Ti", "Ti", "C", "C", "C", "Si", "Si", "Si", "C", "C", "Si", "C", "Si", "C", "Si", "C", "Si", "C", "Si", "Si", "C", "Si", "C", "Si", "C", "Si", "C", "Si", "C", "Si", "C", "Si", "C", "Si", "C", "Si", "C", "Si", "C", "Si", "C", "Si", "C", "Si", "C", "Si", "C", "Si", "C", "Si", "C", "Si", "C", "Si", "C", "Si", "C", "Si", "C", "Si", "C", "Si", "C", "Si", "C", "Si", "C", "Si", "C", "Si", "Si", "C", "C", "Si", "C", "Si", "C", "C", "Si", "Ti", "Ti", "Ti", "Ti", "Ti", "Ti", "Sb", "Sb", "Ti", "Ti", "Ti", "Ti", "Ti", "Ti", "Sb", "Sb", "Ti", "Ti", "Ti", "Ti", "Ti", "Ti"], "cartesian_positions_angstrom": [[-0.648, 6.758, -13.452], [0.672, 2.527, -13.37], [1.644, 5.05, -12.214], [-1.591, 4.264, -12.193], [-4.652, 4.601, -11.959], [-3.061, 6.734, -11.64], [-0.035, 6.501, -10.722], [0.076, 2.849, -10.499], [-1.698, 5.604, -10.174], [-1.382, 1.307, -10.083], [-4.624, 5.604, -10.013], [-0.038, 0.069, -9.971], [-3.095, 4.509, -9.939], [-1.582, 6.525, -8.509], [-3.099, 3.246, -8.503], [0.014, 3.23, -8.44], [-1.524, 2.186, -8.425], [-3.071, 7.66, -8.435], [1.565, 2.214, -8.399], [-1.546, 5.431, -6.969], [-0.003, 4.34, -6.971], [1.53, 5.431, -6.922], [-3.082, 4.339, -6.932], [-4.6, 5.435, -6.906], [0.007, 0.02, -6.898], [-1.541, 6.521, -5.398], [-3.079, 3.257, -5.398], [-4.617, 6.538, -5.373], [-3.075, 7.618, -5.385], [-1.538, 2.176, -5.382], [-0.003, 3.271, -5.395], [-3.079, 4.354, -3.848], [-1.539, 5.442, -3.848], [-6.157, 4.354, -3.848], [-4.618, 5.442, -3.848], [0.0, 4.354, -3.848], [-1.539, 1.088, -3.848], [-1.539, 6.531, -2.309], [-3.079, 3.265, -2.309], [-4.618, 6.531, -2.309], [-3.079, 7.619, -2.309], [-1.539, 2.177, -2.309], [0.0, 3.265, -2.309], [-3.079, 4.354, -0.77], [-1.539, 5.442, -0.77], [-6.157, 4.354, -0.77], [-4.618, 5.442, -0.77], [0.0, 4.354, -0.77], [-1.539, 1.088, -0.77], [-1.539, 6.531, 0.77], [-3.079, 3.265, 0.77], [-4.618, 6.531, 0.77], [-3.079, 7.619, 0.77], [-1.539, 2.177, 0.77], [0.0, 3.265, 0.77], [-3.079, 4.354, 2.309], [-1.539, 5.442, 2.309], [-6.157, 4.354, 2.309], [-4.618, 5.442, 2.309], [0.0, 4.354, 2.309], [-1.539, 1.088, 2.309], [-1.539, 6.531, 3.848], [-3.079, 3.265, 3.848], [-4.618, 6.531, 3.848], [-3.079, 7.619, 3.848], [-1.539, 2.177, 3.848], [0.0, 3.265, 3.848], [-3.076, 4.35, 5.387], [-1.534, 5.44, 5.411], [-6.16, 4.353, 5.368], [-4.621, 5.43, 5.393], [0.0, 4.35, 5.385], [-1.542, 1.08, 5.388], [-1.537, 2.171, 6.899], [-3.09, 7.603, 6.884], [-1.557, 6.554, 6.934], [-4.603, 6.509, 6.921], [0.002, 3.233, 6.947], [-3.07, 3.251, 6.964], [-3.049, 4.49, 8.416], [-1.533, 1.093, 8.439], [-0.015, 4.388, 8.445], [-4.607, 5.472, 8.479], [-1.546, 5.538, 8.518], [-3.158, 8.527, 8.508], [0.028, 2.218, 9.366], [-3.084, 2.291, 9.413], [-3.024, 6.589, 10.273], [-4.617, 4.426, 10.457], [-1.442, 4.162, 10.662], [1.484, 4.768, 10.721], [0.724, 2.247, 12.051], [-0.702, 6.6, 12.082], [-3.097, 8.182, 12.875], [-3.028, 5.01, 12.839], [0.023, 4.415, 13.805], [-1.515, 2.236, 13.873], [-1.54, 7.148, 14.756], [-4.595, 6.042, 14.737], [2.319, 4.41, 15.603], [-2.295, 4.42, 15.572], [0.022, 6.046, 16.489], [-0.01, 2.791, 16.46], [-3.044, 6.584, 17.333], [-4.587, 4.408, 17.364], [1.581, 4.998, 18.345], [-1.567, 3.852, 18.284]]}, "structure_relaxed_in_r2scan": {"lattice_angstrom": [[3.079, 4.354, 0.0], [-6.157, 4.354, 0.0], [-1.534, 4.127, 32.615]], "species": ["Sb", "Sb", "Ti", "Ti", "Ti", "Ti", "Ti", "Ti", "C", "C", "C", "Si", "Si", "Si", "C", "C", "Si", "C", "Si", "C", "Si", "C", "Si", "C", "Si", "Si", "C", "Si", "C", "Si", "C", "Si", "C", "Si", "C", "Si", "C", "Si", "C", "Si", "C", "Si", "C", "Si", "C", "Si", "C", "Si", "C", "Si", "C", "Si", "C", "Si", "C", "Si", "C", "Si", "C", "Si", "C", "Si", "C", "Si", "C", "Si", "C", "Si", "C", "Si", "C", "Si", "C", "Si", "C", "Si", "Si", "C", "C", "Si", "C", "Si", "C", "C", "Si", "Ti", "Ti", "Ti", "Ti", "Ti", "Ti", "Sb", "Sb", "Ti", "Ti", "Ti", "Ti", "Ti", "Ti", "Sb", "Sb", "Ti", "Ti", "Ti", "Ti", "Ti", "Ti"], "cartesian_positions_angstrom": [[-0.651, 6.769, -13.448], [0.648, 2.532, -13.378], [1.634, 5.022, -12.156], [-1.622, 4.314, -12.09], [-4.632, 4.62, -11.976], [-3.073, 6.738, -11.66], [-0.019, 6.49, -10.703], [0.11, 2.854, -10.545], [-1.693, 5.587, -10.157], [-1.367, 1.3, -10.069], [-4.61, 5.614, -10.006], [-0.018, 0.06, -9.981], [-3.104, 4.504, -9.937], [-1.59, 6.526, -8.504], [-3.099, 3.244, -8.504], [0.018, 3.229, -8.425], [-1.503, 2.191, -8.431], [-3.071, 7.665, -8.424], [1.56, 2.225, -8.391], [-1.55, 5.432, -6.963], [-0.0, 4.347, -6.973], [1.528, 5.439, -6.92], [-3.083, 4.339, -6.931], [-4.597, 5.436, -6.902], [0.006, 0.025, -6.9], [-1.543, 6.524, -5.402], [-3.079, 3.257, -5.393], [-4.617, 6.541, -5.378], [-3.076, 7.623, -5.378], [-1.537, 2.179, -5.387], [-0.003, 3.274, -5.391], [-3.079, 4.354, -3.848], [-1.539, 5.442, -3.848], [-6.157, 4.354, -3.848], [-4.618, 5.442, -3.848], [0.0, 4.354, -3.848], [-1.539, 1.088, -3.848], [-1.539, 6.531, -2.309], [-3.079, 3.265, -2.309], [-4.618, 6.531, -2.309], [-3.079, 7.619, -2.309], [-1.539, 2.177, -2.309], [0.0, 3.265, -2.309], [-3.079, 4.354, -0.77], [-1.539, 5.442, -0.77], [-6.157, 4.354, -0.77], [-4.618, 5.442, -0.77], [0.0, 4.354, -0.77], [-1.539, 1.088, -0.77], [-1.539, 6.531, 0.77], [-3.079, 3.265, 0.77], [-4.618, 6.531, 0.77], [-3.079, 7.619, 0.77], [-1.539, 2.177, 0.77], [0.0, 3.265, 0.77], [-3.079, 4.354, 2.309], [-1.539, 5.442, 2.309], [-6.157, 4.354, 2.309], [-4.618, 5.442, 2.309], [0.0, 4.354, 2.309], [-1.539, 1.088, 2.309], [-1.539, 6.531, 3.848], [-3.079, 3.265, 3.848], [-4.618, 6.531, 3.848], [-3.079, 7.619, 3.848], [-1.539, 2.177, 3.848], [0.0, 3.265, 3.848], [-3.077, 4.354, 5.39], [-1.535, 5.442, 5.403], [-6.162, 4.357, 5.376], [-4.622, 5.435, 5.389], [-0.0, 4.35, 5.39], [-1.545, 1.085, 5.384], [-1.54, 2.165, 6.914], [-3.095, 7.614, 6.885], [-1.563, 6.562, 6.93], [-4.605, 6.515, 6.928], [-0.003, 3.24, 6.936], [-3.072, 3.259, 6.949], [-3.047, 4.478, 8.43], [-1.55, 1.08, 8.434], [-0.041, 4.372, 8.459], [-4.594, 5.485, 8.487], [-1.558, 5.543, 8.496], [-3.158, 8.502, 8.537], [0.029, 2.187, 9.381], [-3.106, 2.284, 9.409], [-3.001, 6.555, 10.284], [-4.611, 4.429, 10.472], [-1.43, 4.155, 10.646], [1.484, 4.762, 10.668], [0.768, 2.274, 12.07], [-0.704, 6.598, 12.086], [-3.066, 8.209, 12.854], [-3.02, 4.984, 12.835], [0.035, 4.432, 13.831], [-1.508, 2.259, 13.896], [-1.478, 7.162, 14.751], [-4.6, 6.068, 14.743], [2.336, 4.428, 15.595], [-2.269, 4.445, 15.588], [0.007, 6.093, 16.497], [0.046, 2.795, 16.476], [-3.049, 6.606, 17.312], [-4.571, 4.411, 17.372], [1.602, 4.988, 18.331], [-1.572, 3.852, 18.312]]}}], "notes_on_the_results": {"notes": ["at electron barriers under 0.02 eV the Fermi level is inside r²SCAN's own conduction band, whose electrons may hold the barrier up", "the search could add or remove atoms at the chemical potentials given, as if from a reservoir, and the interface energy includes what that gained; had the two crystals been their only source, with pure elements left over, the same cells would give 1.28 J/m², or less if those elements reacted in turn"]}, "run_times": ["structure search with the learned potential PET-MAD (107 atoms): 701 s on 16 vCPUs (AMD EPYC).", "r²SCAN relaxation in our DFT code (107 atoms): 128 s on 16 vCPUs (AMD EPYC).", "r²SCAN single point in our DFT code (107 atoms): 361 s on 16 vCPUs (AMD EPYC)."]}